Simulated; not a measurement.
{"formula": "Sr2CaTe3", "space_group": "Immm", "property": "lattice thermal conductivity", "of": {"temperature_K": 300}, "method": {"name": "the phonons' Boltzmann equation with three-phonon, four-phonon and isotope scattering, and wave-like tunnelling between branches, on forces from r²SCAN+rVV10", "program": "The DFT code, phono3py 4.13 and FourPhonon 1.3, with our own scripts for the force constants", "known_error": "In our test of r²SCAN near 300 K on 44 crystals that are bonded in three dimensions, it lay typically 13% above single crystals' measured values and 50% above polycrystals', and one in ten was off by a factor of 2."}, "notes": ["Sr and Ca are ordered here on sites with like surroundings, over which a real sample may mix them at random. The conductivity is the ordered model's. Scattering by disorder is left out, so the disordered alloy's may be several times lower, above all where it mixes unlike masses.", "The conductivity is a mean over directions, for the perfect lattice as it is at 0 K, whether or not that survives to this temperature.", "The force constants were fitted to the forces in 156 randomly displaced supercells, with Born charges found by perturbation theory with r²SCAN.", "The strongest bonds set the cubic forces' share, which says little of a loosely held atom.", "The carriers' medians are weighted by the heat that each mode carries, and that of the free path needn't be the product of the other two. These medians follow whichever modes still carry the heat, so more scattering can raise them.", "Branches are counted from the lowest at each wavevector.", "The phonons' mesh has 2,210 wavevectors, and a listed mode's share of the heat is that of all its equivalent wavevectors together. The modes nearest Γ also stand for the longer waves that the mesh misses, so their shares, and those of the lowest frequencies, depend on the mesh.", "Tunnelling between branches is in the conductivity, and is left out of the shares of the heat and of the medians.", "An element's sites are numbered in the order in which the structure lists them.", "Wavevectors q are in the reciprocal axes of the conventional cell.", "The values leave out spin–orbit coupling.", "The remaining notes are on the crystal's structure and ground state.", "The gap in r²SCAN+rVV10 is typically 20 to 30% too narrow, by our tests.", "With spin–orbit coupling a gap in r²SCAN+rVV10 is usually too narrow, so it needn't be nearer the real one than the gap without."], "values": {"conductivity_W_per_m_K": 7.0, "conductivity_by_axis_W_per_m_K": {"a": 6.8, "b": 8.0, "c": 6.2}, "isotopically_pure_conductivity_W_per_m_K": 7.2, "conductivity_in_100_nm_grains_W_per_m_K": 4.5, "conductivity_by_axis_within_one_100_nm_grain_W_per_m_K": {"a": 4.4, "b": 5.2, "c": 3.8}, "frequency_below_which_heat_is_carried_in_100_nm_grains_cm-1": {"50%": 64, "90%": 99}, "percent_of_heat_by_the_lowest_three_branches_in_100_nm_grains": 50, "lattice_thermal_diffusivity_mm2_per_s": 6.1, "isochoric_heat_capacity_MJ_per_m3_K": 1.14, "heat_carriers": {"median_free_path_nm": 30, "median_speed_km_per_s": 1.8, "median_lifetime_ps": 15, "percent_of_heat_capacity_that_carries_half_the_heat": 5.0}, "frequency_below_which_heat_is_carried_cm-1": {"50%": 52, "90%": 92}, "percent_of_heat_by_frequency_cm-1": {"0 to 20": 18, "20 to 40": 19, "40 to 60": 22, "60 to 80": 21, "80 to 100": 14, "100 to 120": 3, "over 120": 3}, "percent_of_heat_by_branch": {"1": 32, "2": 17, "3": 14, "4": 7, "5": 6, "6": 5, "7 to 18": 18}, "modes_that_carry_the_most_heat": [{"branch": 1, "at": "q = (1/17, 0, 0)", "equivalent_wavevectors": 2, "frequency_cm-1": 8, "speed_km_per_s": 1.9, "lifetime_ps": 1200, "percent_of_heat": 2.2}, {"branch": 2, "at": "q = (0, 1/13, 0)", "equivalent_wavevectors": 2, "frequency_cm-1": 7, "speed_km_per_s": 1.9, "lifetime_ps": 1300, "percent_of_heat": 1.9}, {"branch": 1, "at": "q = (0, 1/13, 0)", "equivalent_wavevectors": 2, "frequency_cm-1": 7, "speed_km_per_s": 1.9, "lifetime_ps": 1300, "percent_of_heat": 1.9}, {"branch": 1, "at": "q = (1/17, 1/13, 1/5)", "equivalent_wavevectors": 8, "frequency_cm-1": 14, "speed_km_per_s": 1.9, "lifetime_ps": 330, "percent_of_heat": 1.8}, {"branch": 1, "at": "q = (0, 0, 1/5)", "equivalent_wavevectors": 2, "frequency_cm-1": 9, "speed_km_per_s": 1.9, "lifetime_ps": 840, "percent_of_heat": 1.7}, {"branch": 2, "at": "q = (1/17, 0, 1/5)", "equivalent_wavevectors": 4, "frequency_cm-1": 12, "speed_km_per_s": 1.8, "lifetime_ps": 560, "percent_of_heat": 1.6}, {"branch": 1, "at": "q = (1/17, 0, 1/5)", "equivalent_wavevectors": 4, "frequency_cm-1": 12, "speed_km_per_s": 1.9, "lifetime_ps": 390, "percent_of_heat": 1.2}, {"branch": 3, "at": "q = (0, 1/13, 1/5)", "equivalent_wavevectors": 4, "frequency_cm-1": 22, "speed_km_per_s": 3.6, "lifetime_ps": 100, "percent_of_heat": 1.1}], "heat_capacity_weighted_anharmonic_linewidth_percent_of_frequency": 1.1, "cubic_forces_at_classical_thermal_displacements_percent_of_harmonic": 20, "four_phonon_percent_of_heat_carrying_phonons_scattering": 11, "tunnelling_percent_of_conductivity": 2}, "structure": {"cell": {"a": 4.634, "b": 6.577, "c": 13.918}, "sites": [["Sr", "4i", 0, 0, 0.3321], ["Ca", "2a", 0, 0, 0], ["Te", "2d", 0.5, 0, 0.5], ["Te", "4j", 0.5, 0, 0.1596]], "relaxed_in": "r²SCAN+rVV10", "starting_structure": "a calculated one from the Alexandria database"}, "ground_state": {"method": "r²SCAN+rVV10", "program": "dft", "energy_above_hull_meV_per_atom": 10, "magnetic_order": "none"}, "notes_on_the_results": {"notes": ["The conductivity would be 15% higher without four-phonon scattering, and 1% lower in the relaxation-time approximation.", "Our own correction for the longest sound waves, which phono3py's mesh samples poorly, gives 6% of the conductivity.", "The grains' walls are taken to scatter every phonon. The conductivity in grains includes 0.17 W/(m K) of tunnelling, which was calculated again with the walls' scattering added to the modes' widths. The values by axis within one grain include tunnelling.", "By the fitted force constants, the lowest optical mode at Γ is 67 cm⁻¹, moving the atoms mostly along b, with 61% of its kinetic energy on Te (61% on Te2) and 39% on Sr; and the lowest mode of the waves that double the cell, at the zone-boundary point q = (0, 0, 1), is 41 cm⁻¹, moving the atoms mostly along b, with 57% of its kinetic energy on Te (57% on Te2) and 43% on Sr. A mode can be low because its atoms are heavy, so these shares needn't show which atom is held most loosely.", "A separate calculation of its harmonic spectrum, by frozen waves, found no imaginary mode at its own wavevectors."]}, "run_times": {"this_property": ["Drawing of randomly displaced supercells: 1 s on 4 vCPUs (AMD EPYC).", "r²SCAN+rVV10 single point, 64 runs: from 6 s (30 atoms, 2×2×2 k-mesh) to 15 s (30 atoms, 12 k-points) on 16 vCPUs (AMD EPYC), summing to 11 min.", "r²SCAN+rVV10 single point, 96 runs: from 10 s (18 atoms, 8 k-points) to 28 s (24 atoms, 2×2×2 k-mesh) on 4 vCPUs (AMD EPYC), summing to 29 min.", "r²SCAN DFPT permittivity and Born charges with their ground state (6 atoms, 64 k-points, further k-points of its own for the field's response): 49 s on 4 vCPUs (AMD EPYC).", "phono3py and FourPhonon, phonon Boltzmann transport with three-phonon scattering and randomly sampled four-phonon processes, after a fit of force constants to given forces (6 atoms, 2,210 three-phonon q-points): 5.7 min on 16 vCPUs (AMD EPYC).", "Together these used 6.5 vCPU-hours."]}}